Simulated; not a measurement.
{"formula": "InZr2Te4", "space_group": "P2/m", "property": "a calculation that gave no result", "of": {"calculation": "a search for hops corrected by DFT", "settings": {"ion": "Te", "by": "interstitial", "directions": 1}}, "method": {"name": "a search for hops corrected by DFT, for the crystal as relaxed in r²SCAN+rVV10", "program": "UPET 0.3.1, and the DFT code"}, "structure": {"cell": {"a": 6.902, "b": 3.989, "c": 8.402, "beta": 90.92}, "sites": [["In", "1a", 0, 0, 0], ["Zr", "1c", 0, 0, 0.5], ["Zr", "1h", 0.5, 0.5, 0.5], ["Te", "2m", 0.3311, 0, 0.2873], ["Te", "2n", 0.1718, 0.5, 0.7136]], "relaxed_in": "r²SCAN+rVV10", "starting_structure": "a calculated one from the Alexandria database"}, "ground_state": {"method": "r²SCAN+rVV10", "program": "dft", "energy_above_hull_meV_per_atom": 50, "magnetic_order": "none"}, "notes_on_the_results": {"notes": ["No barrier is given for interstitial Te, since what the learned potential takes for a saddle is, in DFT, lower than the place that it leads from, so the true saddle wasn't found. The search ran in the learned potential PET-MAD, in a supercell of 56 atoms that repeats every 13.4 Å, with the crystal's lattice held. The interstitial is neutral, since the crystal is a metal. As the potential relaxes it, without DFT, the interstitial can rest in several forms. Form A is at (0.50, 0.00, 0.00), with 2 In at 3.15 Å and 2 Te at 2.96 to 3.00 Å. Form B, which is 0.04 eV lower, is at (0.28, 0.26, 0.00), with 2 In at 2.94 to 3.14 Å and 2 Te at 2.96 Å. Form C, which is 0.11 eV higher, is at (0.72, 0.50, 0.04), with 2 In at 3.01 Å and 1 Te at 2.76 Å. Form D, which is 0.30 eV higher, is at (0.50, 0.50, 0.00), with 4 In at 3.19 to 3.23 Å, 2 Zr at 4.65 Å and 6 Te at 3.50 to 3.60 Å. In r²SCAN+rVV10, with the potential's correction for the cell's size, form A is the lowest, and form B is 0.04 eV higher and form C is 0.23 eV higher. Energies are counted from the interstitial's lowest form, and the potential's values, with the same correction for the cell's size, are in brackets. Those values, all of the potential's other figures below and the lengths of the hops come from structures that the potential relaxed and DFT didn't. The potential's figures are counted from its own lowest form, which it puts 0.04 eV below the one that is lowest in r²SCAN+rVV10. The interstitial's hops calculated in r²SCAN+rVV10 are one from form B to form C, of 1.00 Å, with its saddle at 0.15 eV (0.15); one from form A to form B, of 1.81 Å, at 0.19 eV (0.14). The potential's own energies, on structures that it relaxed and DFT didn't, give 0.15 eV. Taken as they stand, DFT's give a path along b at 0.23 eV, which includes −0.07 eV for the cell's size, from structures that the potential relaxed and DFT didn't. That figure fails a check, so it may be far off, and doesn't count as a value. In the supercell the potential has 0.09 eV for the saddle that limits its own easiest path, and on the same structures, with no atom moved, a second potential, PET-OMat, has 0.25 eV."]}, "run_times": {"this_calculation": ["The learned potential PET-MAD, relaxations and nudged elastic bands for an interstitial's hops, then single points of the smaller cell in PET-OMat (57 atoms, at least 11 paths, minima and saddles relaxed again with 225 atoms): 18 min on 16 vCPUs (Intel Xeon).", "The learned potential PET-MAD, finite-difference Hessian to precondition DFT's steps, 5 runs (57 atoms): 32 to 47 s each on 4 vCPUs, summing to 3.2 min.", "r²SCAN+rVV10 single point, 12 runs (57 atoms, 3×3×3 k-mesh): 51 s to 3.3 min each on 16 vCPUs, summing to 18 min.", "Together these used 10 vCPU-hours."]}}